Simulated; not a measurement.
{"material": "amorphous Zr₀.₈Ba₀.₂O₁.₈ on GaN", "family": "amorphous insulators on GaN and silicon carbide", "design": {"channel": "GaN", "host": "Zr", "guest": "Ba", "share": 0.2, "nitrogen": 0}, "what": "one periodic stack of amorphous Zr₀.₈Ba₀.₂O₁.₈ and GaN(0001), with two interfaces", "formula": "Ba7Ga120Zr28H18N120O72", "method": "Quenched from the melt with the learned potential PET-MAD, and partly relaxed in r²SCAN with the channel's inner planes held. The barriers use this stack's line-up, HSE06 edges for the channel, and dielectric-dependent PBE0 edges for the vibrating glass. The channel is two mirrored halves, whose backs are capped with hydrogen and face each other across a gap.", "check_against_measurements": {"summary": "Barriers for holes were compared with 18 photoemission values from three groups, mostly of simple oxides on GaN. A change of insulator within one group's values was 0.63 eV off, against 1.03 eV for predicting no change, but among the metal oxides alone it was hardly better than predicting no change. Barriers for electrons failed the same check (1.6 eV off, no better than no change), and oxynitrides, the interface's own dipole and the other properties are unchecked.", "properties": {"barrier for holes": {"bar": "missed, with an error in a change of 0.63 eV, where 0.5 was allowed and predicting no change gives 1.03", "least_change_taken_as_resolved": "0.65 eV"}}, "failed": {"barrier for electrons": "an error in a change of 1.63 eV, against a bar of 0.50 and 1.60 for predicting no change"}}, "known_limit": "Against 12 measured cases on GaN and SiC, ten of this method's conduction edges were within about 0.8 eV, as often high as low. MgO's was about 3 eV too low, and that of an oxide of Al and Ti 1.5 eV too high. So a change in the barrier for electrons between insulators was no better than predicting none.", "caveats": ["By our own rule, a cell is partly crystallised if its cations' strongest Bragg peak is over half a perfect crystal's. Glassy ones have 0.15 to 0.4 of it, and some lie between.", "The hybrid's gaps of these glasses can miss those of real films by about 2 eV either way. Silica's is 9.9 eV against a measured 8.9 (Afanas'ev and Stesmans, 2000), and MgO's barriers on GaN are 2.3 eV for holes and 0.1 for electrons, against a measured 1.2 and 2.8 (Supardan and colleagues, 2019)."], "against_photoemission": "This very pair wasn't compared. In the check's ZrO₂ on GaN, the insulator's conduction edge over the channel's valence edge is 0.32 eV below one group's measured value, and the barrier for holes is 0.75 eV above one group's measured value. This design may miss by another amount.", "quench_ps": 13.8, "partly_crystallised": false, "strongest_bragg_peak_of_the_cations": 0.276, "barriers_ev": {"electrons": 2.401, "holes": 0.419}, "r2scan_gap_at_one_k_point_ev": 1.972, "largest_force_left_ev_angstrom": 0.117, "structure_from_learned_potential": {"lattice_angstrom": [[9.567, 5.524, 0.0], [-9.567, 5.524, 0.0], [0.0, 0.0, 45.994]], "sites_fractional": [["Ga", 0.996, 0.4942, 0.6143], ["Ga", 0.1668, 0.8317, 0.6025], ["Ga", 0.9994, 0.0031, 0.6107], ["Ga", 0.1763, 0.339, 0.6102], ["Ga", 0.3391, 0.6686, 0.6125], ["Ga", 0.3309, 0.1662, 0.6089], ["Ga", 0.5046, 0.5018, 0.609], ["Ga", 0.6671, 0.831, 0.6113], ["Ga", 0.4996, 0.0009, 0.6119], ["Ga", 0.6664, 0.3358, 0.6118], ["Ga", 0.8321, 0.6637, 0.6106], ["Ga", 0.8339, 0.1678, 0.6018], ["N", 0.1661, 0.6623, 0.5982], ["N", 0.3347, 0.9992, 0.5954], ["N", 0.1649, 0.167, 0.5959], ["N", 0.3378, 0.5056, 0.5953], ["N", 0.5025, 0.8364, 0.5971], ["N", 0.4995, 0.3309, 0.5957], ["N", 0.6709, 0.6701, 0.5954], ["N", 0.8323, 0.9989, 0.5958], ["N", 0.6656, 0.1677, 0.5966], ["N", 0.834, 0.4982, 0.5968], ["N", 0.0003, 0.8351, 0.5964], ["N", 0.0042, 0.3339, 0.5962], ["Ga", 0.1669, 0.6635, 0.5539], ["Ga", 0.3353, 0.0015, 0.5527], ["Ga", 0.1663, 0.167, 0.5536], ["Ga", 0.3344, 0.5012, 0.5535], ["Ga", 0.5003, 0.8334, 0.5545], ["Ga", 0.5003, 0.3337, 0.5536], ["Ga", 0.667, 0.667, 0.5535], ["Ga", 0.8328, 0.9976, 0.5528], ["Ga", 0.6643, 0.167, 0.5531], ["Ga", 0.8334, 0.4995, 0.5544], ["Ga", 0.9981, 0.8332, 0.553], ["Ga", 0.0029, 0.3357, 0.5532], ["N", 0.0, 0.5, 0.5396], ["N", 0.1667, 0.8333, 0.5396], ["N", 0.0, 0.0, 0.5396], ["N", 0.1667, 0.3333, 0.5396], ["N", 0.3333, 0.6667, 0.5396], ["N", 0.3333, 0.1667, 0.5396], ["N", 0.5, 0.5, 0.5396], ["N", 0.6667, 0.8333, 0.5396], ["N", 0.5, 0.0, 0.5396], ["N", 0.6667, 0.3333, 0.5396], ["N", 0.8333, 0.6667, 0.5396], ["N", 0.8333, 0.1667, 0.5396], ["Ga", 0.0, 0.5, 0.4971], ["Ga", 0.1667, 0.8333, 0.4971], ["Ga", 0.0, 0.0, 0.4971], ["Ga", 0.1667, 0.3333, 0.4971], ["Ga", 0.3333, 0.6667, 0.4971], ["Ga", 0.3333, 0.1667, 0.4971], ["Ga", 0.5, 0.5, 0.4971], ["Ga", 0.6667, 0.8333, 0.4971], ["Ga", 0.5, 0.0, 0.4971], ["Ga", 0.6667, 0.3333, 0.4971], ["Ga", 0.8333, 0.6667, 0.4971], ["Ga", 0.8333, 0.1667, 0.4971], ["N", 0.1667, 0.6667, 0.4832], ["N", 0.3333, 1.0, 0.4832], ["N", 0.1667, 0.1667, 0.4832], ["N", 0.3333, 0.5, 0.4832], ["N", 0.5, 0.8333, 0.4832], ["N", 0.5, 0.3333, 0.4832], ["N", 0.6667, 0.6667, 0.4832], ["N", 0.8333, 1.0, 0.4832], ["N", 0.6667, 0.1667, 0.4832], ["N", 0.8333, 0.5, 0.4832], ["N", 0.0, 0.8333, 0.4832], ["N", 1.0, 0.3333, 0.4832], ["Ga", 0.1667, 0.6667, 0.4406], ["Ga", 0.3333, 1.0, 0.4406], ["Ga", 0.1667, 0.1667, 0.4406], ["Ga", 0.3333, 0.5, 0.4406], ["Ga", 0.5, 0.8333, 0.4406], ["Ga", 0.5, 0.3333, 0.4406], ["Ga", 0.6667, 0.6667, 0.4406], ["Ga", 0.8333, 1.0, 0.4406], ["Ga", 0.6667, 0.1667, 0.4406], ["Ga", 0.8333, 0.5, 0.4406], ["Ga", 0.0, 0.8333, 0.4406], ["Ga", 1.0, 0.3333, 0.4406], ["N", 0.0, 0.5, 0.4267], ["N", 0.1667, 0.8333, 0.4267], ["N", 0.0, 0.0, 0.4267], ["N", 0.1667, 0.3333, 0.4267], ["N", 0.3333, 0.6667, 0.4267], ["N", 0.3333, 0.1667, 0.4267], ["N", 0.5, 0.5, 0.4267], ["N", 0.6667, 0.8333, 0.4267], ["N", 0.5, 0.0, 0.4267], ["N", 0.6667, 0.3333, 0.4267], ["N", 0.8333, 0.6667, 0.4267], ["N", 0.8333, 0.1667, 0.4267], ["Ga", 0.0, 0.5, 0.3842], ["Ga", 0.1667, 0.8333, 0.3842], ["Ga", 0.0, 0.0, 0.3842], ["Ga", 0.1667, 0.3333, 0.3842], ["Ga", 0.3333, 0.6667, 0.3842], ["Ga", 0.3333, 0.1667, 0.3842], ["Ga", 0.5, 0.5, 0.3842], ["Ga", 0.6667, 0.8333, 0.3842], ["Ga", 0.5, 0.0, 0.3842], ["Ga", 0.6667, 0.3333, 0.3842], ["Ga", 0.8333, 0.6667, 0.3842], ["Ga", 0.8333, 0.1667, 0.3842], ["N", 0.1667, 0.6667, 0.3702], ["N", 0.3333, 1.0, 0.3702], ["N", 0.1667, 0.1667, 0.3702], ["N", 0.3333, 0.5, 0.3702], ["N", 0.5, 0.8333, 0.3702], ["N", 0.5, 0.3333, 0.3702], ["N", 0.6667, 0.6667, 0.3702], ["N", 0.8333, 1.0, 0.3702], ["N", 0.6667, 0.1667, 0.3702], ["N", 0.8333, 0.5, 0.3702], ["N", 0.0, 0.8333, 0.3702], ["N", 1.0, 0.3333, 0.3702], ["H", 0.3333, 1.0, 0.3481], ["H", 0.1667, 0.1667, 0.3481], ["H", 0.3333, 0.5, 0.3481], ["H", 0.5, 0.8333, 0.3481], ["H", 0.6667, 0.6667, 0.3481], ["H", 0.6667, 0.1667, 0.3481], ["H", 0.8333, 0.5, 0.3481], ["H", 0.0, 0.8333, 0.3481], ["H", 1.0, 0.3333, 0.3481], ["Ga", 0.9992, 0.4951, 0.001], ["Ga", 0.1682, 0.8317, 0.0071], ["Ga", 0.0007, 0.0009, 0.9992], ["Ga", 0.166, 0.3284, 0.9994], ["Ga", 0.3372, 0.6644, 0.0006], ["Ga", 0.333, 0.1666, 0.9997], ["Ga", 0.5007, 0.4967, 0.9995], ["Ga", 0.6683, 0.8318, 0.0002], ["Ga", 0.5018, 0.998, 0.9998], ["Ga", 0.6678, 0.3321, 0.0006], ["Ga", 0.8325, 0.6598, 0.9992], ["Ga", 0.8336, 0.1653, 0.0004], ["N", 0.1692, 0.6647, 0.014], ["N", 0.3347, 0.0001, 0.014], ["N", 0.1663, 0.1628, 0.0142], ["N", 0.3333, 0.4962, 0.014], ["N", 0.5022, 0.8316, 0.0144], ["N", 0.4997, 0.3307, 0.0142], ["N", 0.6679, 0.6647, 0.0135], ["N", 0.834, 0.9967, 0.0142], ["N", 0.666, 0.1647, 0.014], ["N", 0.8337, 0.4978, 0.015], ["N", 0.9993, 0.8311, 0.0128], ["N", 0.0015, 0.3302, 0.0143], ["Ga", 0.1672, 0.6647, 0.0573], ["Ga", 0.3355, 0.0022, 0.0571], ["Ga", 0.1667, 0.1664, 0.0563], ["Ga", 0.3335, 0.4989, 0.0562], ["Ga", 0.5008, 0.8333, 0.0565], ["Ga", 0.5002, 0.3334, 0.0563], ["Ga", 0.6663, 0.6662, 0.0561], ["Ga", 0.8333, 0.9996, 0.0564], ["Ga", 0.667, 0.1668, 0.0563], ["Ga", 0.833, 0.4996, 0.0567], ["Ga", 0.9977, 0.8331, 0.0567], ["Ga", 0.0006, 0.3324, 0.0564], ["N", 0.0, 0.5, 0.0704], ["N", 0.1667, 0.8333, 0.0704], ["N", 0.0, 0.0, 0.0704], ["N", 0.1667, 0.3333, 0.0704], ["N", 0.3333, 0.6667, 0.0704], ["N", 0.3333, 0.1667, 0.0704], ["N", 0.5, 0.5, 0.0704], ["N", 0.6667, 0.8333, 0.0704], ["N", 0.5, 0.0, 0.0704], ["N", 0.6667, 0.3333, 0.0704], ["N", 0.8333, 0.6667, 0.0704], ["N", 0.8333, 0.1667, 0.0704], ["Ga", 0.0, 0.5, 0.1129], ["Ga", 0.1667, 0.8333, 0.1129], ["Ga", 0.0, 0.0, 0.1129], ["Ga", 0.1667, 0.3333, 0.1129], ["Ga", 0.3333, 0.6667, 0.1129], ["Ga", 0.3333, 0.1667, 0.1129], ["Ga", 0.5, 0.5, 0.1129], ["Ga", 0.6667, 0.8333, 0.1129], ["Ga", 0.5, 0.0, 0.1129], ["Ga", 0.6667, 0.3333, 0.1129], ["Ga", 0.8333, 0.6667, 0.1129], ["Ga", 0.8333, 0.1667, 0.1129], ["N", 0.1667, 0.6667, 0.1269], ["N", 0.3333, 1.0, 0.1269], ["N", 0.1667, 0.1667, 0.1269], ["N", 0.3333, 0.5, 0.1269], ["N", 0.5, 0.8333, 0.1269], ["N", 0.5, 0.3333, 0.1269], ["N", 0.6667, 0.6667, 0.1269], ["N", 0.8333, 1.0, 0.1269], ["N", 0.6667, 0.1667, 0.1269], ["N", 0.8333, 0.5, 0.1269], ["N", 0.0, 0.8333, 0.1269], ["N", 1.0, 0.3333, 0.1269], ["Ga", 0.1667, 0.6667, 0.1694], ["Ga", 0.3333, 1.0, 0.1694], ["Ga", 0.1667, 0.1667, 0.1694], ["Ga", 0.3333, 0.5, 0.1694], ["Ga", 0.5, 0.8333, 0.1694], ["Ga", 0.5, 0.3333, 0.1694], ["Ga", 0.6667, 0.6667, 0.1694], ["Ga", 0.8333, 1.0, 0.1694], ["Ga", 0.6667, 0.1667, 0.1694], ["Ga", 0.8333, 0.5, 0.1694], ["Ga", 0.0, 0.8333, 0.1694], ["Ga", 1.0, 0.3333, 0.1694], ["N", 0.0, 0.5, 0.1833], ["N", 0.1667, 0.8333, 0.1833], ["N", 0.0, 0.0, 0.1833], ["N", 0.1667, 0.3333, 0.1833], ["N", 0.3333, 0.6667, 0.1833], ["N", 0.3333, 0.1667, 0.1833], ["N", 0.5, 0.5, 0.1833], ["N", 0.6667, 0.8333, 0.1833], ["N", 0.5, 0.0, 0.1833], ["N", 0.6667, 0.3333, 0.1833], ["N", 0.8333, 0.6667, 0.1833], ["N", 0.8333, 0.1667, 0.1833], ["Ga", 0.0, 0.5, 0.2259], ["Ga", 0.1667, 0.8333, 0.2259], ["Ga", 0.0, 0.0, 0.2259], ["Ga", 0.1667, 0.3333, 0.2259], ["Ga", 0.3333, 0.6667, 0.2259], ["Ga", 0.3333, 0.1667, 0.2259], ["Ga", 0.5, 0.5, 0.2259], ["Ga", 0.6667, 0.8333, 0.2259], ["Ga", 0.5, 0.0, 0.2259], ["Ga", 0.6667, 0.3333, 0.2259], ["Ga", 0.8333, 0.6667, 0.2259], ["Ga", 0.8333, 0.1667, 0.2259], ["N", 0.1667, 0.6667, 0.2398], ["N", 0.3333, 1.0, 0.2398], ["N", 0.1667, 0.1667, 0.2398], ["N", 0.3333, 0.5, 0.2398], ["N", 0.5, 0.8333, 0.2398], ["N", 0.5, 0.3333, 0.2398], ["N", 0.6667, 0.6667, 0.2398], ["N", 0.8333, 1.0, 0.2398], ["N", 0.6667, 0.1667, 0.2398], ["N", 0.8333, 0.5, 0.2398], ["N", 0.0, 0.8333, 0.2398], ["N", 1.0, 0.3333, 0.2398], ["H", 0.3333, 1.0, 0.262], ["H", 0.1667, 0.1667, 0.262], ["H", 0.3333, 0.5, 0.262], ["H", 0.5, 0.8333, 0.262], ["H", 0.6667, 0.6667, 0.262], ["H", 0.6667, 0.1667, 0.262], ["H", 0.8333, 0.5, 0.262], ["H", 0.0, 0.8333, 0.262], ["H", 1.0, 0.3333, 0.262], ["O", 0.3344, 0.1697, 0.9596], ["O", 0.1833, 0.3221, 0.9598], ["Zr", 0.3226, 0.0407, 0.8684], ["O", 0.3103, 0.0334, 0.699], ["O", 0.7197, 0.7228, 0.7788], ["O", 0.1839, 0.4954, 0.9078], ["Zr", 0.5072, 0.8273, 0.8631], ["O", 0.8358, 0.825, 0.9084], ["Zr", 0.8367, 0.017, 0.9345], ["O", 0.7179, 0.6276, 0.7066], ["O", 0.5172, 0.507, 0.6479], ["O", 0.3649, 0.2063, 0.7578], ["O", 0.1109, 0.2345, 0.7587], ["Zr", 0.1439, 0.0246, 0.6783], ["O", 0.8315, 0.0635, 0.7656], ["O", 0.2336, 0.4375, 0.7081], ["O", 0.4929, 0.0053, 0.6518], ["O", 0.1962, 0.0116, 0.9055], ["O", 0.673, 0.8307, 0.9584], ["O", 0.1702, 0.8123, 0.865], ["O", 0.0611, 0.5151, 0.8473], ["O", 0.3704, 0.2204, 0.8523], ["O", 0.6647, 0.3392, 0.9606], ["Zr", 0.4008, 0.9172, 0.7989], ["Ba", 0.4984, 0.4855, 0.8622], ["O", 0.8122, 0.8847, 0.7199], ["O", 0.1292, 0.4918, 0.7735], ["O", 0.3055, 0.9971, 0.8204], ["O", 0.6593, 0.9753, 0.9069], ["O", 0.9916, 0.1148, 0.9056], ["Zr", 0.1754, 0.6378, 0.8828], ["O", 0.6635, 0.4897, 0.9128], ["O", 0.4925, 0.1702, 0.9028], ["Zr", 0.6827, 0.663, 0.9321], ["O", 0.5495, 0.0842, 0.7701], ["O", 0.8035, 0.3138, 0.9105], ["O", 0.4792, 0.9651, 0.9611], ["Zr", 0.4816, 0.2051, 0.6773], ["O", 0.4125, 0.3326, 0.6961], ["Ba", 0.0336, 0.759, 0.8076], ["Zr", 0.3044, 0.3308, 0.7333], ["O", 0.1186, 0.1335, 0.7093], ["O", 0.8381, 0.6693, 0.6498], ["O", 0.8305, 0.3372, 0.7963], ["Zr", 0.8903, 0.331, 0.837], ["O", 0.8617, 0.2704, 0.7324], ["Zr", 0.8681, 0.988, 0.8628], ["Zr", 0.4885, 0.8332, 0.9348], ["Zr", 0.665, 0.1707, 0.8845], ["O", 0.0394, 0.9414, 0.7718], ["Zr", 0.3758, 0.5093, 0.6729], ["O", 0.6451, 0.3167, 0.6514], ["O", 0.2079, 0.3631, 0.6491], ["O", 0.9759, 0.4553, 0.6522], ["Ba", 0.3035, 0.674, 0.7384], ["O", 0.8224, 0.6437, 0.9593], ["O", 0.506, 0.4942, 0.9591], ["O", 0.0403, 0.3039, 0.8154], ["O", 0.4501, 0.5146, 0.7493], ["Zr", 0.7116, 0.8865, 0.7934], ["O", 0.3089, 0.1305, 0.648], ["O", 0.3446, 0.4437, 0.8165], ["O", 0.3404, 0.3287, 0.9136], ["O", 0.0102, 0.84, 0.6924], ["O", 0.9854, 0.0012, 0.6507], ["Zr", 0.6776, 0.0652, 0.7332], ["O", 0.9883, 0.4936, 0.9623], ["Zr", 0.5378, 0.878, 0.677], ["O", 0.3408, 0.6384, 0.8557], ["O", 0.2734, 0.7165, 0.8044], ["Zr", 0.5039, 0.3048, 0.9336], ["Ba", 0.9859, 0.2592, 0.6808], ["O", 0.0039, 0.6303, 0.906], ["Zr", 0.2189, 0.5162, 0.816], ["O", 0.7218, 0.0404, 0.6926], ["Ba", 0.176, 0.1581, 0.8111], ["Zr", 0.6292, 0.6913, 0.7373], ["Zr", 0.9692, 0.3027, 0.7703], ["Zr", 0.3919, 0.0562, 0.7389], ["O", 0.4731, 0.9255, 0.7149], ["O", 0.8659, 0.6709, 0.8525], ["O", 0.3528, 0.6592, 0.9607], ["Zr", 0.9827, 0.7853, 0.8822], ["O", 0.6775, 0.8129, 0.8599], ["O", 0.5059, 0.6956, 0.7005], ["O", 0.8281, 0.1434, 0.9615], ["O", 0.4925, 0.005, 0.8605], ["O", 0.0376, 0.9681, 0.8583], ["Ba", 0.5784, 0.3047, 0.7993], ["Zr", 0.8566, 0.4824, 0.9337], ["O", 0.2817, 0.8832, 0.762], ["O", 0.5527, 0.8782, 0.8179], ["Zr", 0.1643, 0.1391, 0.9289], ["O", 0.3712, 0.6821, 0.6522], ["O", 0.5049, 0.6523, 0.9139], ["Zr", 0.315, 0.4859, 0.9342], ["O", 0.589, 0.8497, 0.7555], ["O", 0.7011, 0.3023, 0.8508], ["O", 0.3658, 0.7984, 0.9006], ["O", 0.8259, 0.1528, 0.8614], ["Ba", 0.8301, 0.4857, 0.6899], ["O", 0.6833, 0.8419, 0.6515], ["Zr", 0.8131, 0.7917, 0.6782], ["O", 0.8751, 0.9969, 0.82], ["O", 0.5813, 0.1982, 0.7142], ["O", 0.0033, 0.0136, 0.9589], ["Zr", 0.9816, 0.0227, 0.7435]]}, "structure_after_r2scan": {"lattice_angstrom": [[9.567, 5.524, 0.0], [-9.567, 5.524, 0.0], [0.0, 0.0, 45.994]], "sites_fractional": [["Ga", 0.9938, 0.4978, 0.6146], ["Ga", 0.1661, 0.833, 0.6032], ["Ga", 0.9975, 0.0027, 0.6109], ["Ga", 0.1716, 0.3384, 0.6107], ["Ga", 0.3368, 0.669, 0.6116], ["Ga", 0.3269, 0.1669, 0.6081], ["Ga", 0.499, 0.4966, 0.6112], ["Ga", 0.6629, 0.8302, 0.6115], ["Ga", 0.4958, 0.9988, 0.6097], ["Ga", 0.6639, 0.3356, 0.6112], ["Ga", 0.8307, 0.6659, 0.6129], ["Ga", 0.8311, 0.1667, 0.6021], ["N", 0.1646, 0.6636, 0.5976], ["N", 0.331, 0.0009, 0.5947], ["N", 0.1602, 0.1674, 0.5954], ["N", 0.336, 0.5037, 0.5958], ["N", 0.5009, 0.8347, 0.5958], ["N", 0.4969, 0.3307, 0.5953], ["N", 0.6662, 0.6661, 0.597], ["N", 0.8296, 0.9976, 0.5959], ["N", 0.6639, 0.1679, 0.5961], ["N", 0.8318, 0.5018, 0.5971], ["N", 0.9981, 0.8344, 0.5969], ["N", 0.0002, 0.3351, 0.5966], ["Ga", 0.1666, 0.6639, 0.554], ["Ga", 0.3344, 0.0015, 0.5525], ["Ga", 0.1656, 0.1673, 0.5536], ["Ga", 0.3347, 0.5008, 0.5541], ["Ga", 0.5003, 0.8328, 0.554], ["Ga", 0.5001, 0.334, 0.5537], ["Ga", 0.6662, 0.6659, 0.5546], ["Ga", 0.8324, 0.9975, 0.5531], ["Ga", 0.6644, 0.1674, 0.5531], ["Ga", 0.8333, 0.5007, 0.5549], ["Ga", 0.9975, 0.8329, 0.5536], ["Ga", 0.0026, 0.336, 0.5536], ["N", 0.0, 0.5, 0.5396], ["N", 0.1667, 0.8333, 0.5396], ["N", 0.0, 0.0, 0.5396], ["N", 0.1667, 0.3333, 0.5396], ["N", 0.3333, 0.6667, 0.5396], ["N", 0.3333, 0.1667, 0.5396], ["N", 0.5, 0.5, 0.5396], ["N", 0.6667, 0.8333, 0.5396], ["N", 0.5, 0.0, 0.5396], ["N", 0.6667, 0.3333, 0.5396], ["N", 0.8333, 0.6667, 0.5396], ["N", 0.8333, 0.1667, 0.5396], ["Ga", 0.0, 0.5, 0.4971], ["Ga", 0.1667, 0.8333, 0.4971], ["Ga", 0.0, 0.0, 0.4971], ["Ga", 0.1667, 0.3333, 0.4971], ["Ga", 0.3333, 0.6667, 0.4971], ["Ga", 0.3333, 0.1667, 0.4971], ["Ga", 0.5, 0.5, 0.4971], ["Ga", 0.6667, 0.8333, 0.4971], ["Ga", 0.5, 0.0, 0.4971], ["Ga", 0.6667, 0.3333, 0.4971], ["Ga", 0.8333, 0.6667, 0.4971], ["Ga", 0.8333, 0.1667, 0.4971], ["N", 0.1667, 0.6667, 0.4832], ["N", 0.3333, 1.0, 0.4832], ["N", 0.1667, 0.1667, 0.4832], ["N", 0.3333, 0.5, 0.4832], ["N", 0.5, 0.8333, 0.4832], ["N", 0.5, 0.3333, 0.4832], ["N", 0.6667, 0.6667, 0.4832], ["N", 0.8333, 1.0, 0.4832], ["N", 0.6667, 0.1667, 0.4832], ["N", 0.8333, 0.5, 0.4832], ["N", 0.0, 0.8333, 0.4832], ["N", 1.0, 0.3333, 0.4832], ["Ga", 0.1667, 0.6667, 0.4406], ["Ga", 0.3333, 1.0, 0.4406], ["Ga", 0.1667, 0.1667, 0.4406], ["Ga", 0.3333, 0.5, 0.4406], ["Ga", 0.5, 0.8333, 0.4406], ["Ga", 0.5, 0.3333, 0.4406], ["Ga", 0.6667, 0.6667, 0.4406], ["Ga", 0.8333, 1.0, 0.4406], ["Ga", 0.6667, 0.1667, 0.4406], ["Ga", 0.8333, 0.5, 0.4406], ["Ga", 0.0, 0.8333, 0.4406], ["Ga", 1.0, 0.3333, 0.4406], ["N", 0.0, 0.5, 0.4267], ["N", 0.1667, 0.8333, 0.4267], ["N", 0.0, 0.0, 0.4267], ["N", 0.1667, 0.3333, 0.4267], ["N", 0.3333, 0.6667, 0.4267], ["N", 0.3333, 0.1667, 0.4267], ["N", 0.5, 0.5, 0.4267], ["N", 0.6667, 0.8333, 0.4267], ["N", 0.5, 0.0, 0.4267], ["N", 0.6667, 0.3333, 0.4267], ["N", 0.8333, 0.6667, 0.4267], ["N", 0.8333, 0.1667, 0.4267], ["Ga", 0.0, 0.5, 0.3842], ["Ga", 0.1667, 0.8333, 0.3842], ["Ga", 0.0, 0.0, 0.3842], ["Ga", 0.1667, 0.3333, 0.3842], ["Ga", 0.3333, 0.6667, 0.3842], ["Ga", 0.3333, 0.1667, 0.3842], ["Ga", 0.5, 0.5, 0.3842], ["Ga", 0.6667, 0.8333, 0.3842], ["Ga", 0.5, 0.0, 0.3842], ["Ga", 0.6667, 0.3333, 0.3842], ["Ga", 0.8333, 0.6667, 0.3842], ["Ga", 0.8333, 0.1667, 0.3842], ["N", 0.1667, 0.6667, 0.3702], ["N", 0.3333, 1.0, 0.3702], ["N", 0.1667, 0.1667, 0.3702], ["N", 0.3333, 0.5, 0.3702], ["N", 0.5, 0.8333, 0.3702], ["N", 0.5, 0.3333, 0.3702], ["N", 0.6667, 0.6667, 0.3702], ["N", 0.8333, 1.0, 0.3702], ["N", 0.6667, 0.1667, 0.3702], ["N", 0.8333, 0.5, 0.3702], ["N", 0.0, 0.8333, 0.3702], ["N", 1.0, 0.3333, 0.3702], ["H", 0.3333, 1.0, 0.3481], ["H", 0.1667, 0.1667, 0.3481], ["H", 0.3333, 0.5, 0.3481], ["H", 0.5, 0.8333, 0.3481], ["H", 0.6667, 0.6667, 0.3481], ["H", 0.6667, 0.1667, 0.3481], ["H", 0.8333, 0.5, 0.3481], ["H", 0.0, 0.8333, 0.3481], ["H", 1.0, 0.3333, 0.3481], ["Ga", 0.0007, 0.4989, 0.0007], ["Ga", 0.1689, 0.8337, 0.0065], ["Ga", 0.0024, 0.0037, 0.9992], ["Ga", 0.1672, 0.3317, 0.9991], ["Ga", 0.3382, 0.6674, 0.0002], ["Ga", 0.3344, 0.1696, 0.9995], ["Ga", 0.5017, 0.4998, 0.9992], ["Ga", 0.6695, 0.8346, 1.0], ["Ga", 0.5026, 0.0005, 0.9993], ["Ga", 0.6694, 0.3352, 0.0003], ["Ga", 0.8334, 0.663, 0.999], ["Ga", 0.8346, 0.1683, 0.0005], ["N", 0.1711, 0.6677, 0.0141], ["N", 0.3355, 0.0024, 0.0137], ["N", 0.1679, 0.1664, 0.0141], ["N", 0.3346, 0.4992, 0.0137], ["N", 0.5035, 0.8342, 0.0142], ["N", 0.5011, 0.3339, 0.014], ["N", 0.6688, 0.6674, 0.0134], ["N", 0.8354, 0.9995, 0.0141], ["N", 0.6666, 0.1671, 0.0139], ["N", 0.8351, 0.501, 0.0148], ["N", 0.0004, 0.8337, 0.0129], ["N", 0.003, 0.3337, 0.0141], ["Ga", 0.1673, 0.6652, 0.0571], ["Ga", 0.3356, 0.0024, 0.0568], ["Ga", 0.1669, 0.1671, 0.0561], ["Ga", 0.3335, 0.4993, 0.056], ["Ga", 0.5009, 0.8336, 0.0563], ["Ga", 0.5004, 0.3339, 0.0561], ["Ga", 0.6664, 0.6666, 0.0559], ["Ga", 0.8333, 0.9998, 0.0562], ["Ga", 0.6668, 0.167, 0.0562], ["Ga", 0.8331, 0.5, 0.0565], ["Ga", 0.998, 0.8334, 0.0565], ["Ga", 0.0007, 0.333, 0.0562], ["N", 0.0, 0.5, 0.0704], ["N", 0.1667, 0.8333, 0.0704], ["N", 0.0, 0.0, 0.0704], ["N", 0.1667, 0.3333, 0.0704], ["N", 0.3333, 0.6667, 0.0704], ["N", 0.3333, 0.1667, 0.0704], ["N", 0.5, 0.5, 0.0704], ["N", 0.6667, 0.8333, 0.0704], ["N", 0.5, 0.0, 0.0704], ["N", 0.6667, 0.3333, 0.0704], ["N", 0.8333, 0.6667, 0.0704], ["N", 0.8333, 0.1667, 0.0704], ["Ga", 0.0, 0.5, 0.1129], ["Ga", 0.1667, 0.8333, 0.1129], ["Ga", 0.0, 0.0, 0.1129], ["Ga", 0.1667, 0.3333, 0.1129], ["Ga", 0.3333, 0.6667, 0.1129], ["Ga", 0.3333, 0.1667, 0.1129], ["Ga", 0.5, 0.5, 0.1129], ["Ga", 0.6667, 0.8333, 0.1129], ["Ga", 0.5, 0.0, 0.1129], ["Ga", 0.6667, 0.3333, 0.1129], ["Ga", 0.8333, 0.6667, 0.1129], ["Ga", 0.8333, 0.1667, 0.1129], ["N", 0.1667, 0.6667, 0.1269], ["N", 0.3333, 1.0, 0.1269], ["N", 0.1667, 0.1667, 0.1269], ["N", 0.3333, 0.5, 0.1269], ["N", 0.5, 0.8333, 0.1269], ["N", 0.5, 0.3333, 0.1269], ["N", 0.6667, 0.6667, 0.1269], ["N", 0.8333, 1.0, 0.1269], ["N", 0.6667, 0.1667, 0.1269], ["N", 0.8333, 0.5, 0.1269], ["N", 0.0, 0.8333, 0.1269], ["N", 1.0, 0.3333, 0.1269], ["Ga", 0.1667, 0.6667, 0.1694], ["Ga", 0.3333, 1.0, 0.1694], ["Ga", 0.1667, 0.1667, 0.1694], ["Ga", 0.3333, 0.5, 0.1694], ["Ga", 0.5, 0.8333, 0.1694], ["Ga", 0.5, 0.3333, 0.1694], ["Ga", 0.6667, 0.6667, 0.1694], ["Ga", 0.8333, 1.0, 0.1694], ["Ga", 0.6667, 0.1667, 0.1694], ["Ga", 0.8333, 0.5, 0.1694], ["Ga", 0.0, 0.8333, 0.1694], ["Ga", 1.0, 0.3333, 0.1694], ["N", 0.0, 0.5, 0.1833], ["N", 0.1667, 0.8333, 0.1833], ["N", 0.0, 0.0, 0.1833], ["N", 0.1667, 0.3333, 0.1833], ["N", 0.3333, 0.6667, 0.1833], ["N", 0.3333, 0.1667, 0.1833], ["N", 0.5, 0.5, 0.1833], ["N", 0.6667, 0.8333, 0.1833], ["N", 0.5, 0.0, 0.1833], ["N", 0.6667, 0.3333, 0.1833], ["N", 0.8333, 0.6667, 0.1833], ["N", 0.8333, 0.1667, 0.1833], ["Ga", 0.0, 0.5, 0.2259], ["Ga", 0.1667, 0.8333, 0.2259], ["Ga", 0.0, 0.0, 0.2259], ["Ga", 0.1667, 0.3333, 0.2259], ["Ga", 0.3333, 0.6667, 0.2259], ["Ga", 0.3333, 0.1667, 0.2259], ["Ga", 0.5, 0.5, 0.2259], ["Ga", 0.6667, 0.8333, 0.2259], ["Ga", 0.5, 0.0, 0.2259], ["Ga", 0.6667, 0.3333, 0.2259], ["Ga", 0.8333, 0.6667, 0.2259], ["Ga", 0.8333, 0.1667, 0.2259], ["N", 0.1667, 0.6667, 0.2398], ["N", 0.3333, 1.0, 0.2398], ["N", 0.1667, 0.1667, 0.2398], ["N", 0.3333, 0.5, 0.2398], ["N", 0.5, 0.8333, 0.2398], ["N", 0.5, 0.3333, 0.2398], ["N", 0.6667, 0.6667, 0.2398], ["N", 0.8333, 1.0, 0.2398], ["N", 0.6667, 0.1667, 0.2398], ["N", 0.8333, 0.5, 0.2398], ["N", 0.0, 0.8333, 0.2398], ["N", 1.0, 0.3333, 0.2398], ["H", 0.3333, 1.0, 0.262], ["H", 0.1667, 0.1667, 0.262], ["H", 0.3333, 0.5, 0.262], ["H", 0.5, 0.8333, 0.262], ["H", 0.6667, 0.6667, 0.262], ["H", 0.6667, 0.1667, 0.262], ["H", 0.8333, 0.5, 0.262], ["H", 0.0, 0.8333, 0.262], ["H", 1.0, 0.3333, 0.262], ["O", 0.3381, 0.1782, 0.9595], ["O", 0.184, 0.3297, 0.9594], ["Zr", 0.3349, 0.0533, 0.8684], ["O", 0.3138, 0.0695, 0.6966], ["O", 0.7027, 0.7245, 0.7786], ["O", 0.1919, 0.5032, 0.905], ["Zr", 0.5076, 0.8422, 0.861], ["O", 0.8371, 0.8346, 0.9074], ["Zr", 0.8415, 0.0255, 0.9352], ["O", 0.7079, 0.6445, 0.7085], ["O", 0.4885, 0.4678, 0.6504], ["O", 0.3611, 0.2277, 0.7562], ["O", 0.0922, 0.2202, 0.7603], ["Zr", 0.1384, 0.0498, 0.6801], ["O", 0.8241, 0.056, 0.7677], ["O", 0.2095, 0.4521, 0.7077], ["O", 0.4717, 0.9855, 0.6481], ["O", 0.2014, 0.019, 0.9055], ["O", 0.6758, 0.8369, 0.9585], ["O", 0.1805, 0.8287, 0.8639], ["O", 0.0652, 0.5326, 0.8449], ["O", 0.3781, 0.2287, 0.8509], ["O", 0.67, 0.35, 0.9606], ["Zr", 0.4089, 0.9243, 0.7911], ["Ba", 0.4889, 0.4958, 0.8618], ["O", 0.7715, 0.9024, 0.7219], ["O", 0.1179, 0.4798, 0.7707], ["O", 0.3368, 0.0104, 0.8183], ["O", 0.6666, 0.9844, 0.9079], ["O", 0.996, 0.1228, 0.9067], ["Zr", 0.1798, 0.6482, 0.8811], ["O", 0.6688, 0.5007, 0.9128], ["O", 0.4991, 0.1862, 0.9034], ["Zr", 0.6858, 0.6728, 0.9315], ["O", 0.5619, 0.1024, 0.7652], ["O", 0.8164, 0.3279, 0.9123], ["O", 0.4832, 0.9719, 0.9606], ["Zr", 0.4696, 0.269, 0.6745], ["O", 0.3882, 0.3657, 0.6992], ["Ba", 0.0462, 0.7675, 0.8083], ["Zr", 0.2786, 0.3436, 0.7368], ["O", 0.1077, 0.1605, 0.7088], ["O", 0.8383, 0.6875, 0.6524], ["O", 0.8234, 0.3344, 0.7981], ["Zr", 0.8948, 0.3399, 0.838], ["O", 0.8471, 0.2549, 0.733], ["Zr", 0.8667, 0.9927, 0.864], ["Zr", 0.4915, 0.84, 0.9341], ["Zr", 0.6749, 0.1832, 0.8869], ["O", 0.0225, 0.9352, 0.7722], ["Zr", 0.352, 0.5119, 0.6751], ["O", 0.6425, 0.3255, 0.6502], ["O", 0.1901, 0.3632, 0.6496], ["O", 0.9716, 0.4756, 0.6528], ["Ba", 0.2766, 0.6859, 0.7363], ["O", 0.8256, 0.6551, 0.9592], ["O", 0.5076, 0.5017, 0.9589], ["O", 0.0406, 0.3114, 0.8158], ["O", 0.4178, 0.5327, 0.7514], ["Zr", 0.71, 0.8909, 0.7961], ["O", 0.2964, 0.1486, 0.6469], ["O", 0.3375, 0.4469, 0.8162], ["O", 0.3422, 0.3365, 0.9135], ["O", 0.992, 0.8868, 0.703], ["O", 0.979, 0.9989, 0.6506], ["Zr", 0.6807, 0.0442, 0.7326], ["O", 0.9988, 0.5125, 0.9621], ["Zr", 0.5285, 0.8867, 0.6758], ["O", 0.3408, 0.6567, 0.852], ["O", 0.2742, 0.7205, 0.7965], ["Zr", 0.5092, 0.318, 0.9341], ["Ba", 0.9669, 0.2696, 0.6807], ["O", 0.012, 0.6439, 0.9053], ["Zr", 0.2166, 0.5238, 0.8129], ["O", 0.7148, 0.0508, 0.6885], ["Ba", 0.1674, 0.1582, 0.8112], ["Zr", 0.6018, 0.6948, 0.7394], ["Zr", 0.952, 0.2918, 0.7714], ["Zr", 0.4138, 0.0976, 0.7351], ["O", 0.4783, 0.9497, 0.7135], ["O", 0.8804, 0.6957, 0.8527], ["O", 0.3541, 0.6658, 0.9603], ["Zr", 0.996, 0.8055, 0.8828], ["O", 0.672, 0.818, 0.8579], ["O", 0.4858, 0.7016, 0.7008], ["O", 0.8322, 0.153, 0.9617], ["O", 0.5042, 0.0237, 0.8637], ["O", 0.0436, 0.9865, 0.8594], ["Ba", 0.5638, 0.2875, 0.8041], ["Zr", 0.8652, 0.4985, 0.9335], ["O", 0.2881, 0.9172, 0.757], ["O", 0.5546, 0.9041, 0.8178], ["Zr", 0.1691, 0.1459, 0.929], ["O", 0.3646, 0.681, 0.6508], ["O", 0.5065, 0.6587, 0.9139], ["Zr", 0.3148, 0.4931, 0.9338], ["O", 0.5623, 0.8499, 0.7594], ["O", 0.7109, 0.3154, 0.8538], ["O", 0.3693, 0.8047, 0.8999], ["O", 0.8301, 0.161, 0.8627], ["Ba", 0.8136, 0.4877, 0.6917], ["O", 0.6713, 0.8369, 0.6515], ["Zr", 0.8014, 0.805, 0.6806], ["O", 0.8754, 0.0039, 0.8214], ["O", 0.5727, 0.2617, 0.7093], ["O", 0.0071, 0.0183, 0.9591], ["Zr", 0.9723, 0.0128, 0.742]]}, "definitions": "The barrier for holes is the channel's valence edge less the insulator's, and that for electrons is the insulator's conduction edge less the channel's. By our own rule, the glass's valence edge passes over one filled level for every 20 anions, which in oxides usually puts it 0.2 to 0.7 eV under the highest, and with nitrogen can put it further. Its conduction edge passes over up to as many empty levels that are spread over fewer than ten atoms.", "run_times": ["r²SCAN and HSE06 on the channel's crystal (4 atoms): 11 s on 16 vCPUs (Intel Xeon).", "melt, quench and vibrations of the glass with PET-MAD, 6 runs (98 atoms): 1,676 to 2,927 s each on 4 vCPUs (AMD EPYC).", "r²SCAN relaxation of the glass in the DFT code, 6 runs (98 atoms): 143 to 767 s each on 16 vCPUs (AMD EPYC, Intel Xeon).", "levels of the glass in the DFT code, once with HSE06 and twice with dielectric-dependent PBE0, 6 runs (98 atoms): 213 to 556 s each on 16 vCPUs (AMD EPYC, Intel Xeon).", "melt and quench of the insulator on the channel with PET-MAD, 10 runs (275 atoms): 570 to 2,862 s each on 16 vCPUs (AMD EPYC, Intel Xeon).", "r²SCAN relaxation of the stack in the DFT code, 10 runs (365 atoms): 287 to 977 s each on 16 vCPUs (AMD EPYC, Intel Xeon)."]}